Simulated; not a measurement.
{"formula": "Hg3GaBr", "space_group": "C2", "property": "plasma frequency and Fermi velocity", "method": {"name": "r²SCAN+rVV10", "program": "The DFT code and BoltzTraP2 26.3.1", "known_error": "In our tests on 28 metals, its plasma frequencies missed the measured ones by 13% in the median and were mostly too high, most of all in the magnets Fe and FeSn, at 1.7 and 2.6 times the measured."}, "notes": ["BoltzTraP2 interpolated the bands from 4704 irreducible k-points. The sums over the Fermi surface are at 300 K, without spin–orbit coupling. The plasma frequency is Drude's, unscreened. All electrons are taken to have one mean free path λ, which isn't calculated. Correlations that make electrons heavier are left out."], "caution": "The crystal's structure or ground state is in some doubt; see the notes after the results.", "values": {"plasma_frequency_eV": 3.46, "rms_fermi_velocity_1e5_m_per_s": 7.61, "resistivity_times_mean_free_path_1e-16_ohm_m2": 33.7, "lowest_plasma_frequency_eV": 2.09, "highest_plasma_frequency_eV": 5.21, "resistivity_times_mean_free_path_along_best_axis_1e-16_ohm_m2": 16.4, "resistivity_times_mean_free_path_along_worst_axis_1e-16_ohm_m2": 71.8}, "structure": {"cell": {"a": 11.239, "b": 8.429, "c": 5.618, "beta": 89.27}, "sites": [["Hg", "4c", -0.0884, 0, 0.3144], ["Hg", "4c", -0.0855, 0.5834, 0.3175], ["Hg", "4c", 0.1574, 0.8035, 0.2585], ["Ga", "4c", 0.2654, 0.5821, 0.9739], ["Br", "4c", 0.1174, 0.2937, 0.2558]], "relaxed_in": "r²SCAN+rVV10", "starting_structure": "a calculated one from the Alexandria database"}, "ground_state": {"method": "r²SCAN+rVV10", "program": "dft", "energy_above_hull_meV_per_atom": 69, "magnetic_order": "none"}, "notes_on_the_results": {"notes": ["The plasma frequency is 5.21 eV at 18° from [101], 2.10 along b and 2.09 at 19° from [10−1], with a root mean square of 3.46. On their own k-mesh, these sums have 0.21 states per eV and atom at the Fermi level.", "The resistivity times λ is 16.4 × 10⁻¹⁶ Ω m² at 19° from [101], 70.9 at 18° from [10−1] and 71.8 along b, with a harmonic mean of 33.7.", "The remaining notes are on the crystal's structure and ground state.", "The crystal's relaxation moved far from the starting structure."]}, "run_times": {"this_property": ["r²SCAN+rVV10 single point with band energies, 10 runs (10 atoms, 192 k-points): from 22 s (bands at 86 k-points) to 3.3 min (bands at 2,352 k-points) on 16 vCPUs, summing to 15 min.", "BoltzTraP2, band interpolation and Boltzmann transport, 4 runs (10 atoms, 4 bands): from 3 s (86 irreducible k-points) to 11 s (1,642 irreducible k-points) on 4 vCPUs (AMD EPYC), summing to 24 s.", "BoltzTraP2, band interpolation and Boltzmann transport (10 atoms, 4 bands, 4,704 irreducible k-points): 47 s on 32 vCPUs (AMD EPYC).", "Together these used 4.3 vCPU-hours."]}}